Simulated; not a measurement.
{"formula": "Sb2S3", "space_group": "Pnma", "property": "the electronic permittivity and Born charges in a chosen functional, on the same structure", "method": {"name": "the electrons' response, starting from the crystal as relaxed in r²SCAN+rVV10", "program": "our DFT code", "settings": {"functional": "pbesol"}, "run_in": "PBEsol", "as_run": ["Our DFT code calculated the response to a field by perturbation theory in PBEsol, on the structure from r²SCAN+rVV10."], "by_quantity": ["birefringence: PBEsol, on the structure from r²SCAN+rVV10, of the electrons alone, at long wavelengths; in size", "electronic permittivity: PBEsol, on the structure from r²SCAN+rVV10", "refractive index: PBEsol, on the structure from r²SCAN+rVV10, of the electrons alone, at long wavelengths"], "in_general": "Perturbation theory in the chosen functional, with no U, gives the electrons' response to a uniform field, with local fields and exchange and correlation. The structure and magnetic order stay the ground state's, so a difference between functionals is the electrons' alone. Against about 20 crystals' measurements, the mean permittivity in PBEsol was typically 10% high, in r²SCAN 4% high and in HSE06 2% off, more at narrow gaps. Our DFT code, or in a repeat VASP, gives the permittivity and the Born charges, and our own scripts impose the crystal's symmetry and the charges' sum rule, and take square roots for the indices."}, "notes": ["Our DFT code calculated the response to a field by perturbation theory in PBEsol, on the structure from r²SCAN+rVV10."], "structure": {"cell": {"a": 11.479, "b": 3.842, "c": 11.214}, "sites": [["Sb", "4c", 0.0289, 0.25, 0.1732], ["Sb", "4c", 0.3526, 0.25, 0.965], ["S", "4c", 0.0496, 0.25, 0.6223], ["S", "4c", 0.2046, 0.25, 0.3091], ["S", "4c", 0.376, 0.25, 0.5608]], "relaxed_in": "r²SCAN+rVV10", "starting_structure": "a measured one from the Crystallography Open Database"}, "values": {"electronic_permittivity_in_PBEsol": 12.83, "refractive_index_in_PBEsol": 3.582, "birefringence_in_PBEsol": 0.971}, "notes_on_the_results": {"notes": ["Electronic permittivity ε∞, with the ions held: 8.86 along a, 15.58 along b and 14.04 along c, with a mean of 12.83. Well below the gap and above the vibrations, the mean gives a refractive index of 3.582, and the birefringence is 0.971.", "Born charges in e, as means over directions: Sb1 +4.39 (principal values +1.68, +5.19 and +6.30), Sb2 +4.40 (principal values +2.60, +3.92 and +6.69), S1 −2.98 (principal values −3.69, −3.69 and −1.56), S2 −2.72 (principal values −3.67, −3.39 and −1.11), S3 −3.10 (principal values −4.52, −3.55 and −1.21)."]}, "run_times": {"this_calculation": ["Our DFT code, PBEsol single point (20 atoms, 32 k-points): 9 s on 4 vCPUs (Intel Xeon).", "Our DFT code, PBEsol DFPT permittivity and Born charges with their ground state (20 atoms, 32 k-points, 160-point k-mesh for the field's response in a reduced basis): 2.5 min on 16 vCPUs (Intel Xeon).", "Together these used 40 vCPU-minutes."]}}